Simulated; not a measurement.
{"formula": "Zn2GaO2N", "space_group": "Cmc2_1", "property": "point defect", "of": {"defect": "O vacancy"}, "method": {"name": "HSE06 supercell at one k-point, with the atoms held where r²SCAN left them after a search in PBEsol, and corrected for its size", "program": "VASP 6.6.1, with our DFT code for the band gap and the permittivities, and pydefect 0.10.1 for the correction", "known_error": "Seven anion vacancies' levels were 0.5 eV from measured ones on average."}, "notes": ["Charges from +2 to 0 were calculated, in a supercell of 72 atoms whose images lie 9.6 Å apart. There, at one mean-value k-point, away from Γ, VASP relaxed seven defect structures with PBEsol, and then, with r²SCAN, the best at each charge that the defect held. A relaxation stops, often at its first step in the second functional, once it is predicted to gain under 4 meV more in the first or 8 meV in the second, and that gain is counted. One that runs out of steps may have up to 50 meV left. The size correction (after Kumagai and Oba) uses a static permittivity of 9.2 to 10.6 by axis.", "The remaining notes are on the crystal's structure and ground state.", "The gap of an oxide of Zn, Cd, In or tetravalent Sn in r²SCAN is often half the real one."], "caution": "Some of these results are doubtful; see the notes after them.", "structure": {"cell": {"a": 9.607, "b": 5.59, "c": 5.229}, "sites": [["Zn", "8b", 0.1613, 0.1707, 0], ["Ga", "4a", 0, 0.3443, 0.4941], ["O", "8b", 0.1602, 0.1729, 0.6118], ["N", "4a", 0, 0.3433, 0.1331]], "relaxed_in": "r²SCAN", "starting_structure": "a calculated one from the Alexandria database"}, "values": {"host_band_gap_eV": 2.64, "stable_charges": [2, 0], "further_charges_may_be_stable": true, "transition_levels": [{"charges": "+2/0", "above_valence_band_eV": 1.44, "below_conduction_band_eV": 1.2}]}, "ground_state": {"method": "r²SCAN", "program": "our DFT code", "energy_above_hull_meV_per_atom": 18, "magnetic_order": "none"}, "notes_on_the_results": {"notes": ["VASP then ran HSE06 on three of the defect's structures and on the perfect cell, with the atoms held. Those are the states that were stable in r²SCAN or might become so, and the hybrid hasn't tested any other charge. The valence-band top is the perfect cell's highest level, moved by r²SCAN's step from its k-point to the true top, and the gap of 2.6 eV is HSE06's by our DFT code.", "As the Fermi level rises through the gap, the defect's charge goes from +2 to 0. (+2/0) lies 1.44 eV above the valence-band top and 1.20 eV below the conduction-band bottom. It takes more than one electron at once (negative U), and there the charge +1 lies 0.12 eV higher. No negative state was found to be stable in the gap.", "Counting from the valence-band top, the study from r²SCAN's energies, in the same gap, has (+2/0) at 1.41 eV.", "At a charge of +2, its nearest Ga (at first 1.91 Å away) moves about 0.35 Å outwards, and its 3 nearest Zn (at first 2.02 Å away) move about 0.35 Å outwards. At a charge of 0, its nearest Ga (at first 1.91 Å away) moves about 0.15 Å inwards, and its 3 nearest Zn (at first 2.02 Å away) move about 0.2 Å inwards.", "No run was made at a negative charge, since the search stops where PBEsol shows no level of the defect's own for more electrons, so such a state isn't ruled out.", "HSE06 often makes so wide a gap too narrow, by a few tenths of an eV or, in the widest, by over 2 eV, so levels may lie further from one edge or both than is given, and one just inside the true gap may be missed."]}, "run_times": {"this_property": ["Our DFT code, r²SCAN single point (12 atoms, 72 k-points): 18 s on 4 vCPUs (AMD EPYC 7R43).", "Our DFT code, HSE06 single point (12 atoms, 64 k-points): 21 s on 16 vCPUs (AMD EPYC).", "Our DFT code, r²SCAN single point with band energies (12 atoms, 126 k-points, bands at 4 k-points): 10 s on 4 vCPUs (Intel Xeon Platinum 8375C).", "Our DFT code, r²SCAN DFPT Γ-point phonons, permittivity and Born charges with their ground state (12 atoms, 5×5×5 k-mesh, further k-points of its own for the field's response): 4.1 min on 4 vCPUs (Intel Xeon Platinum 8488C).", "pydefect, finite-size charge corrections, 8 runs: 2 to 3 s each on 4 vCPUs (AMD EPYC), summing to 19 s.", "Its runs, timed or not, include those on the perfect crystal, and the semilocal search for the defect's structures."]}}